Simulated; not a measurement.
{"defect": "a vacancy of O", "passivant": "2 F", "place": "3.2 Å into the amorphous InGaZnO₄ from interface 1, amorphous InGaZnO₄ under amorphous SiO₂", "stack": "amorphous SiO₂ on amorphous InGaZnO₄ (model 2)", "series": ["the passivants of one O vacancy (at O131, a vacancy of O) in a stack of amorphous SiO₂ on amorphous InGaZnO₄ (model 2), by the passivant", "2 F at the O vacancy of amorphous InGaZnO₄ in a stack of amorphous SiO₂ on amorphous InGaZnO₄ (model 2), by its depth at interface 1, amorphous InGaZnO₄ under amorphous SiO₂"], "model": "The clean cell has 245 atoms and is 11.0 × 11.0 Å in the plane. It repeats 14 Å of amorphous InGaZnO₄ and 13 Å of amorphous SiO₂, with no vacuum. The periodic stack has 14 Å of amorphous InGaZnO₄ and 13 Å of amorphous SiO₂, with two abrupt interfaces and no hydrogen. Both glasses were melted and quenched together, with walls to keep their cations from mixing, on the learned potential NEP89, and then annealed on the learned potential PET-MAD, while a restraint kept the layers from polarising along the normal. This one was chosen from 8 that r²SCAN relaxed, by their energies, gaps, built-in fields and odd coordinations. r²SCAN aged it by keeping whichever of 280 local disturbances lowered it, and relaxed its atoms and its period at a fixed area. It is one model of many possible local structures.", "method": "Plane-wave PAW DFT in our DFT code, with waves that fade out about a cutoff of 510 eV and end at 561, the one k-point (¼, ¼, ¼) and 0.01 eV of Gaussian smearing. The meta-GGA r²SCAN and the screened hybrid HSE06 each relaxed all the atoms, at a fixed lattice. The learned potential PET-MAD, which knows no charge, relaxed 70 starts of the bare defect and 64 with the passivant, and proposed their forms. Rough neutral single points, and then the relaxed states' orbitals, suggested which charges could be stable with the Fermi level between about -0.2 and 2.9 eV on HSE06's scale below. No charge past ±4 was tried, nor past ±2 in a cell that differs from the clean one only by an O atom or an added H. r²SCAN relaxed the likeliest forms, and any that were built by rule, with the charge +2, +1 or 0 when bare and +2, +1 or 0 with the passivant. In each charge that the bare defect or the passivated one held, it also relaxed any new form among the lowest two that another learned potential found from those forms and 32 or more distortions. For the bare and the passivated defect that search had two rounds, whose starts and forms are counted together, repeats included. The second had more and other distortions, and handed up to twice as many forms to r²SCAN. In the end, in the model of the images, one Gaussian and its dipole were replaced, unless that gave a lower energy, by three Gaussian charges of either sign, at the defect's centre and 4 Å above and below it, which add up to its own and are fitted to the far atoms' potential. The forms were then ranked again. HSE06 relaxed the lowest of them, and further starts. Each charge's lowest state was then solved again with a free spin and a search for lower electronic states. A charge counts only if it stays at the defect, and its periodic images are removed by this study's own solution of Komsa and Pasquarello's model for layered dielectrics. The single points are only of the charges that HSE06 holds. So small a cell can't show a shallow level. A layer's band edges are calculated apart, in the same functional on a k-mesh, and lined up by the potential at its inner atoms. They are the bulk material's, and lack a thin layer's confinement, though a monolayer's are those of the lone sheet. A crystal's have r²SCAN's shift from spin–orbit coupling, which nothing else has, and a glass's lie in the tails of its bands. No energy has vibrations or temperature.", "known_errors": "Against 10 measured activation energies of H₂'s reaction with dangling bonds and of the H's loss, with zero-point terms, HSE06 was 0.35 eV off on average (16% of their size). That missed our marks, but beat predicting no change between like cases. The others' mean misses were: HISS 0.36 eV (17%), r²SCAN 0.39 eV (18%). At the Si and Ge of a channel, its barriers counted from H₂ in the gas were on average 0.33 eV too low (21%), and its energies to free an H atom 0.48 eV too high (18%). Some of the measured barriers count from H₂ dissolved in the oxide, which could move that first error by 0.1 eV (6%) either way. Those are all in Si, SiGe, SiC or SiO₂, and no other material's, passivant's or step's energy was checked. r²SCAN's anharmonic X–H stretches were on average 2.6% from 12 measured ones, some of them on free surfaces. That failed our check, as it did no better between like cases than predicting no change. Against 10 measured levels of dangling bonds at Si and SiC under SiO₂, HSE06 was 0.58 eV off on average (28% of the gap). That failed our check, as it did no better between like cases than predicting no change. On Si its +1/0 levels were on average 0.31 eV too low (28%), and its 0/−1 levels 0.13 eV too high (12%). On SiC those of a C adatom over a second-layer C, which may not be the measured centre, were 2.01 eV too high (62%). Against 46 measured levels of main-group defects in bulk crystals, placed in the middle of such stacks' channels, HSE06 gave a value for 43, and was 0.13 eV off on average (7% of the gap). That missed our marks, but beat predicting no change between like cases. Against 24 measured levels of transition metals placed likewise, HSE06 was 0.18 eV off on average (13% of the gap). That passed our check. Against 9 measured levels in insulators, which are less surely assigned, HSE06 gave a value for 7, and was 0.54 eV off on average (8% of the insulator's calculated gap), mostly too low. That missed our marks, but beat predicting no change between like cases. Against 36 measured valence offsets at insulators, HSE06 was 0.73 eV off on average (36% of their size), mostly too low. That missed our marks, but beat predicting no change between like cases. HSE06's isotropic hyperfine couplings were a median of 22% from 9 measured ones. That missed our marks, but beat predicting no change between like cases. This stack's HSE06 barrier for holes from amorphous InGaZnO₄ into amorphous SiO₂, as a mean over its interfaces, is 0.48 eV (30%) under one laboratory's measurement. A 4×4 k-mesh moved r²SCAN's formation energies of seven defects by up to 0.03 eV (about 1%) in a stack on Si that is 12 Å wide, and a Si vacancy's by 0.18 eV (about 5%) in one of 11 Å. The search for forms had one round unless the method says two, and it can miss a lower one, above all in a glass. After one round, a harder search put some charge over 0.1 eV lower in r²SCAN in 18 of 70 random defects, by 0.55 eV on average (19% of those formation energies) and up to 1.3. After two, a third round did so in 8 of 50 others, by 0.47 eV on average (23% of those formation energies) and up to 1.0. A state with fewer than two unpaired electrons had our DFT code's light search for lower electronic states, and its standard one lowered none of 180 such states. In 139 defects, VASP's r²SCAN levels on the same structures differed by 0.02 eV on average (0.8% of the first layer's HSE06 gap). In 73 cases drawn at random, a wider search from another seed found a passivated form over 0.1 eV lower in r²SCAN for 21, by up to 3.44 eV (74% of its binding energy). In 69 cases, VASP's r²SCAN binding energy on the same structures differed by 0.03 eV on average (0.5%).", "notes": ["The lone interstitial: In HSE06's charge −1 it brings the new bonds In23–F246, In24–O212, In29–O98, In30–F246 and Zn59–O77. Charge +2 and +1 is lower in part of the gap, with holes in a new bond between two of the stack's anions beside the F. At the valence edge only the ion is used, since such a glass can trap holes in that way by itself.", "Bare: In r²SCAN charge +2 lies 1.48 eV lower, by its relaxation alone, once the defect has moved to a site nearby, which isn't counted here.", "Bare: In charge +2 and 0 the atoms ended in different forms in HSE06 and r²SCAN, so part of their difference is one of structure.", "Bare: No vacancy was annealed. An ionic glass can close up around an ionised one, so charge +2 may reach lower forms, which would raise its levels. In two bulk cells of amorphous IGZO, anneals gained 0.5 to 0.9 eV, though much of that may have been the glass's own ageing.", "Bare: A level within about 1 eV of an edge of amorphous InGaZnO₄ may be that of a carrier which the glass traps by itself, beside the defect.", "With the passivant: In HSE06 these atoms have left their sites in the clean stack, by up to 1.8 Å: in charge 0, O120. The energies and levels of such a charge include that rearrangement.", "With the passivant: Other charges were tried only in r²SCAN, which gave none that HSE06 took up. This cell can't show a shallow level.", "The interstitial F that some binding energies count from isn't at the named place in every charge. In HSE06 its charge −1 lies 4.6 Å into the amorphous InGaZnO₄.", "Bare: In HSE06's charge +2, +1 and 0 the atoms that have moved or rebonded reach nearly or right across the cell, so that form may need its own periodic images. "], "conventions": "Edges, levels and orbitals count from each functional's own valence edge of amorphous InGaZnO₄, where that layer comes nearest to the bare defect, though a lone interstitial inside that layer counts from the edge at its own place. A built-in field makes that edge vary with depth, which moves any energy that changes the charge. A binding energy is what it takes to remove the passivant, and a reaction energy is negative where passivation gives energy off. An energy at an edge or at mid-gap has the Fermi level there in amorphous InGaZnO₄, and each defect in its lowest held charge. Atoms keep their numbers in the clean stack, added ones follow those, and z runs across the layers. Each near atom is at its periodic image nearest the defect, so a bond may cross the cell's edge. An IAO charge is an atom's charge in our DFT code's intrinsic atomic orbitals.", "band_edges_eV": {"HSE06": {"amorphous InGaZnO₄": {"valence": 0.0, "conduction": 2.62}, "amorphous SiO₂": {"valence": -1.46, "conduction": 6.01}}, "HISS": {"amorphous InGaZnO₄": {"valence": 0.0, "conduction": 3.55}, "amorphous SiO₂": {"valence": -1.62, "conduction": 6.92}}, "TASK": {"amorphous InGaZnO₄": {"valence": 0.0, "conduction": 2.47}, "amorphous SiO₂": {"valence": -1.69, "conduction": 6.8}}, "r²SCAN": {"amorphous InGaZnO₄": {"valence": 0.0, "conduction": 1.51}, "amorphous SiO₂": {"valence": -1.45, "conduction": 4.92}}}, "binding_energy_eV": {"against 2 free F atoms": {"with both in charge 0": {"HSE06": 9.51, "HISS": 9.85, "r²SCAN": 10.13}, "at the valence edge": {"HSE06": 5.28, "HISS": 4.61, "r²SCAN": 7.52}, "at mid-gap": {"HSE06": 7.91, "HISS": 8.16, "r²SCAN": 9.03}, "at the conduction edge": {"HSE06": 9.51, "HISS": 9.85, "r²SCAN": 10.13}}, "against 2 separate atoms of interstitial F, as found at one place 7.0 Å into the amorphous InGaZnO₄": {"at the valence edge, with that as the fluoride ion": {"HSE06": 3.77, "r²SCAN": 3.55}, "at mid-gap, with that as the fluoride ion": {"HSE06": 3.77, "r²SCAN": 3.55}, "at the conduction edge, with that as the fluoride ion": {"HSE06": 2.74, "r²SCAN": 3.14}}}, "reaction_energy_at_mid-gap_eV": {"exchanging atoms with F₂ molecules": {"HSE06": -6.35, "HISS": -6.87, "r²SCAN": -7.32}, "from 2 HF, giving off H₂": {"HSE06": -0.54, "HISS": -0.78, "r²SCAN": -1.69}}, "effect on the gap of amorphous InGaZnO₄": {"bare, it has a deep level in the gap; with the passivant, it is neutral across the gap": ["HSE06", "HISS", "r²SCAN"]}, "lowest_held_charges_as_the_Fermi_level_rises_through_that_gap": {"bare": {"HSE06": ["+2", "0"], "HISS": ["+2", "0"], "TASK": ["+2", "0"], "r²SCAN": ["+2", "0"]}, "passivated": {"HSE06": ["0"], "HISS": ["0"], "r²SCAN": ["0"]}}, "charge_transition_levels_eV": {"bare": {"+2/+1, which are never the lowest together in HSE06": {"HSE06": 2.28, "HISS": 2.64, "TASK": 1.65, "r²SCAN": 1.53}, "+2/0": {"HSE06": 2.11, "HISS": 2.62, "TASK": 1.41, "r²SCAN": 1.3}, "+1/0, which are never the lowest together in HSE06": {"HSE06": 1.94, "HISS": 2.6, "TASK": 1.18, "r²SCAN": 1.07}}, "passivated": "No deep level was found."}, "agreement_of_the_functionals": {"spread_of_the_binding_energy_at_mid-gap": "1.12 eV, or 14% of HSE06's binding energy", "all_give_the_reaction_with_the_elements_one_sign": true, "all_give_one_effect_on_the_gap": true}, "bare_at_mid-gap_in_HSE06": [{"charge": "+2", "net_spin_moment_mu_B": 0, "atoms": [{"atom": "Ga20", "bonds_angstrom": {"O221": 1.774, "O111": 1.806, "O75": 1.856, "O212": 1.924}, "bond_angles_degrees": [95.3, 96.9, 104.0, 112.0, 113.4, 129.6], "iao_charge": 1.04, "iao_charge_in_the_clean_stack": 1.05}, {"atom": "Ga6", "bonds_angstrom": {"O126": 1.769, "O120": 1.828, "O113": 1.874, "O106": 2.031}, "bond_angles_degrees": [87.1, 96.0, 105.2, 106.9, 120.4, 142.6], "iao_charge": 1.09, "iao_charge_in_the_clean_stack": 1.08}, {"atom": "Zn56", "bonds_angstrom": {"O76": 1.874, "O233": 1.942, "O86": 1.993}, "bond_angles_degrees": [107.2, 125.6, 126.9], "iao_charge": 1.51, "iao_charge_in_the_clean_stack": 1.52}, {"atom": "Ga8", "bonds_angstrom": {"O70": 1.839, "O69": 1.851, "O85": 1.868, "O188": 1.891}, "bond_angles_degrees": [90.3, 93.3, 102.3, 109.9, 126.3, 136.8], "iao_charge": 1.03, "iao_charge_in_the_clean_stack": 1.0}, {"atom": "O238", "bonds_angstrom": {"Zn60": 1.91, "Zn57": 1.944, "In27": 2.026}, "bond_angles_degrees": [96.3, 117.1, 134.4], "iao_charge": -1.14, "iao_charge_in_the_clean_stack": -1.06}, {"atom": "Ga11", "bonds_angstrom": {"O77": 1.789, "O191": 1.873, "O119": 1.885, "O110": 1.93}, "bond_angles_degrees": [95.0, 96.8, 102.7, 113.3, 122.6, 122.9], "iao_charge": 1.09, "iao_charge_in_the_clean_stack": 1.08}, {"atom": "O212", "bonds_angstrom": {"Ga20": 1.924, "Zn52": 1.925, "In23": 2.144}, "bond_angles_degrees": [88.6, 91.5, 121.8], "iao_charge": -0.95, "iao_charge_in_the_clean_stack": -0.96}, {"atom": "Ga15", "bonds_angstrom": {"O230": 1.778, "O89": 1.823, "O202": 1.877, "O119": 1.928}, "bond_angles_degrees": [91.5, 103.0, 107.3, 109.2, 113.6, 128.8], "iao_charge": 1.1, "iao_charge_in_the_clean_stack": 1.09}], "distances_across_the_defect_angstrom": {"Ga20–Zn56": 3.96, "Ga6–Zn56": 4.29, "Ga20–Ga6": 4.47}, "new_bonds_angstrom": {"Ga6–O106": 2.03, "Ga20–O212": 1.92, "In29–O75": 2.25, "In32–O222": 2.22, "In32–O224": 2.43, "In36–O192": 2.26, "Zn53–O92": 2.23, "Zn53–O139": 2.26, "Zn59–O111": 2.19}, "broken_bonds_angstrom": {"Ga8–O238": 2.99, "Ga11–O212": 3.19, "Ga15–O191": 2.59, "In29–O224": 3.28, "In32–O234": 2.69, "In34–O192": 3.59, "In36–O87": 2.99, "Zn45–O63": 2.61, "Zn53–O73": 3.24}, "largest_move_of_a_host_atom_angstrom": {"within 5 Å": 1.1, "beyond": 0.97}, "included_correction_for_periodic_images_eV": 0.35}], "passivated_in_HSE06": [{"charge": "0", "net_spin_moment_mu_B": 0, "atoms": [{"atom": "F246", "bonds_angstrom": {"Ga6": 1.918, "In36": 2.237}, "bond_angles_degrees": [124.8], "iao_charge": -0.54}, {"atom": "F247", "bonds_angstrom": {"Ga20": 1.864, "Zn59": 2.063}, "bond_angles_degrees": [126.2], "iao_charge": -0.59}, {"atom": "Ga20", "bonds_angstrom": {"O111": 1.802, "O221": 1.829, "O75": 1.831, "F247": 1.864}, "bond_angles_degrees": [95.0, 97.3, 105.7, 112.0, 118.4, 128.0], "iao_charge": 1.12, "iao_charge_in_the_clean_stack": 1.05}, {"atom": "Ga6", "bonds_angstrom": {"O126": 1.769, "O120": 1.831, "O113": 1.883, "F246": 1.918}, "bond_angles_degrees": [87.2, 93.1, 104.0, 110.1, 115.3, 145.8], "iao_charge": 1.14, "iao_charge_in_the_clean_stack": 1.08}, {"atom": "Zn56", "bonds_angstrom": {"O76": 1.891, "O86": 1.932, "O233": 2.068}, "bond_angles_degrees": [107.5, 111.4, 127.7], "iao_charge": 1.53, "iao_charge_in_the_clean_stack": 1.52}, {"atom": "In24", "bonds_angstrom": {"O76": 2.06, "O181": 2.118, "O99": 2.186, "O79": 2.198, "O122": 2.204}, "iao_charge": 1.24, "iao_charge_in_the_clean_stack": 1.24}, {"atom": "O77", "bonds_angstrom": {"Ga11": 1.843, "Ga12": 1.851, "Zn59": 2.079}, "bond_angles_degrees": [100.6, 102.8, 135.1], "iao_charge": -0.91, "iao_charge_in_the_clean_stack": -0.82}, {"atom": "In36", "bonds_angstrom": {"O134": 2.029, "O221": 2.059, "O233": 2.091, "F246": 2.237, "O87": 2.298}, "iao_charge": 1.35, "iao_charge_in_the_clean_stack": 1.34}], "distances_across_the_defect_angstrom": {"Ga20–Zn56": 3.54, "Ga20–Ga6": 3.61, "Ga6–Zn56": 4.03}, "new_bonds_angstrom": {"Ga6–F246": 1.92, "Ga20–F247": 1.86, "In36–F246": 2.24, "Zn44–O120": 2.06, "Zn59–O77": 2.08, "Zn59–F247": 2.06}, "broken_bonds_angstrom": {"In24–O77": 3.32, "In36–O120": 4.19, "Zn44–O234": 2.47, "Zn59–O86": 2.87}, "largest_move_of_a_host_atom_angstrom": {"within 5 Å": 1.74, "beyond": 0.79}, "included_correction_for_periodic_images_eV": 0.0, "near_atoms_angstrom": {"F247": [-0.28, -0.01, -1.02], "F246": [0.3, -0.12, 1.31], "Ga20": [-0.41, -1.85, -0.71], "Zn56": [-1.75, 1.01, 0.9], "Ga6": [2.17, 0.08, 0.93], "O126": [2.51, -1.2, -0.25], "O221": [-0.22, -2.74, 0.87], "O113": [1.93, 1.93, 1.19], "Zn59": [-1.05, 1.01, -2.63], "O86": [-2.96, 0.58, -0.54], "In36": [-0.57, -1.7, 2.62], "O111": [0.57, -2.38, -2.12], "O233": [-2.05, -0.22, 2.53], "O75": [-2.18, -2.26, -0.91], "O77": [-1.55, 2.59, -1.37], "Zn48": [2.22, -1.21, -2.24], "O76": [-1.3, 2.72, 1.56], "O89": [1.82, 0.39, -3.28], "O134": [0.91, -0.86, 3.72], "O71": [-1.18, -0.62, -3.77], "O120": [3.29, -0.09, 2.37], "Ga12": [-3.38, 2.36, -1.25], "Ga11": [-0.44, 3.94, -1.95], "In24": [-2.38, 4.45, 1.25], "O122": [-4.0, 3.51, 0.08], "O87": [-0.77, -3.55, 3.97], "O99": [-0.74, 5.4, 2.33], "O181": [-3.48, -4.89, 0.53], "O79": [-3.86, 3.98, 2.8]}}], "higher_forms_with_the_passivant": {"charge 0": {"HSE06": [{"eV_higher": 0.07, "net_spin_moment_mu_B": 0, "new_bonds_angstrom": {"Ga6–O106": 2.0, "Ga20–F246": 2.1, "Ga20–F247": 1.92, "In36–F246": 2.16, "Zn44–O120": 1.97, "Zn56–F246": 2.04, "Zn59–O77": 2.11, "Zn59–F247": 1.97}, "broken_bonds_angstrom": {"In24–O77": 3.39, "In36–O120": 4.38, "Zn44–O234": 2.74, "Zn48–O105": 2.78, "Zn59–O86": 2.96}}], "r²SCAN": [{"eV_higher": 0.07, "net_spin_moment_mu_B": 0, "new_bonds_angstrom": {"Ga6–F246": 1.96, "Ga20–F247": 1.89, "In36–O90": 2.49, "In36–F246": 2.26, "Zn44–O120": 2.05, "Zn59–F247": 2.02}, "broken_bonds_angstrom": {"In36–O120": 4.21, "Zn44–O234": 2.45}}, {"eV_higher": 0.42, "net_spin_moment_mu_B": 0, "new_bonds_angstrom": {"Ga6–F246": 2.16, "Ga6–F247": 2.09, "Ga20–F246": 1.9, "In28–F247": 2.07, "In36–O192": 2.29, "Zn56–O120": 1.97}, "broken_bonds_angstrom": {"In34–O192": 3.13, "Zn56–O86": 3.54}}, {"eV_higher": 0.51, "net_spin_moment_mu_B": 0, "new_bonds_angstrom": {"Ga6–F246": 2.02, "Ga20–F246": 1.96, "In28–F247": 2.07, "Zn44–F247": 2.04}}, {"eV_higher": 0.57, "net_spin_moment_mu_B": 0, "new_bonds_angstrom": {"Ga6–F247": 2.07, "Ga20–F246": 1.92, "In28–F247": 2.11, "Zn44–F247": 2.17, "Zn56–F246": 2.18}}, {"eV_higher": 0.68, "net_spin_moment_mu_B": 0, "new_bonds_angstrom": {"Ga6–F246": 2.1, "Ga6–F247": 1.93, "Ga20–F246": 1.9, "Zn56–F246": 2.1}}, {"eV_higher": 1.14, "net_spin_moment_mu_B": 0, "new_bonds_angstrom": {"Ga6–F247": 2.0, "Ga20–O126": 2.0, "Ga20–F246": 2.0, "In32–F247": 2.17, "Zn56–F246": 2.03}, "broken_bonds_angstrom": {"In32–O234": 2.96}}, {"eV_higher": 1.21, "net_spin_moment_mu_B": 0, "new_bonds_angstrom": {"Ga6–F246": 1.93, "Ga20–F246": 2.02, "Ga20–F247": 2.05, "Zn56–O186": 2.23, "Zn56–F247": 1.89}, "broken_bonds_angstrom": {"In33–O186": 2.61, "Zn56–O86": 2.75}}]}}, "charges_tried_and_not_held_with_the_passivant": {"r²SCAN": {"+2": "a hole lay in the stack's own filled states, wholly or in part", "+1": "a hole lay in the stack's own filled states, wholly or in part"}}, "run_times": ["r²SCAN relaxation in our DFT code, 74 runs (244 to 246 atoms): 64 to 1,120 s each on 16 vCPUs (AMD EPYC, Intel Xeon).", "search of the defect's forms with the learned potential PET-MAD, 6 runs (244 to 246 atoms): 257 to 716 s each on 16 vCPUs (AMD EPYC).", "r²SCAN single point with a search for lower states in our DFT code, 10 runs (244 to 246 atoms): 119 to 675 s each on 16 vCPUs (AMD EPYC, Intel Xeon).", "r²SCAN rough single points on the proposed forms in our DFT code, 19 runs (244 to 246 atoms): 23 to 197 s each on 16 vCPUs (AMD EPYC, Intel Xeon).", "relaxations with a learned potential, and not DFT, 13 runs (244 to 246 atoms): 8 to 19 s each on one shared H100.", "HSE06 relaxation in our DFT code (245 atoms): 499 s on 16 vCPUs (AMD EPYC).", "HSE06 single point with a search for lower states in our DFT code, 7 runs (244 to 246 atoms): 33 to 57 s each on one H200.", "HSE06 relaxation in our DFT code, 9 runs (244 to 246 atoms): 18 to 57 s each on one H200.", "HISS single point with a search for lower states in our DFT code, 5 runs (244 to 246 atoms): 48 to 74 s each on one H200.", "TASK single point with a search for lower states in our DFT code, 4 runs (244 to 245 atoms): 170 to 656 s each on 16 vCPUs (AMD EPYC, Intel Xeon).", "HSE06 relaxation in our DFT code, 2 runs (246 atoms): 22 to 42 s each on one H100.", "HSE06 single point with a search for lower states in our DFT code (246 atoms): 39 s on one H100."]}